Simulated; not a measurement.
{"formula": "Pb2TeSe", "space_group": "R-3m", "property": "orbital make-up of the electronic states", "method": {"name": "r²SCAN+rVV10, with Löwdin's projections of the states", "program": "our DFT code", "known_error": "In our tests on 61 crystals, our DFT code and VASP agreed within 0.05 eV on a centre and 1 point on a share nine times in ten, but another choice of orbitals often changes a share by 10 to 60% of itself, and typically moves a centre by 0.1 eV, or by 0.3 for an early metal's d and 0.7 for a metal's p."}, "notes": ["Our DFT code projects the states on free atoms' orbitals, made orthogonal by Löwdin's method, and our own script averages over energy, so counts and shares are approximate.", "A shell's centre is the mean energy of the middle 80% of its filled states, over all its element's atoms, and its marks are the means around their 10% and 90% points. Its count includes its share of the bonds, so a formally empty shell has one too.", "Energies are from the valence-band top, and states are counted down to −17 eV. A shell may have gaps between its marks, so its centre is a mean and needn't be a level. Weight in a distant band can pull a mark far out, and the centre too.", "The shares of the highest filled and the lowest empty state are means over any states that are degenerate with them. Those within 0.3 eV can differ, since a flatter band nearby can outweigh that state.", "The rest of the states lies in shells that aren't named, such as most elements' outer s, or in no orbital, as between the atoms.", "These states are calculated without spin–orbit coupling, which would split Pb 6p, Se 4p and Te 5p, and could mix or swap the make-up of the band edges.", "The remaining notes are on the crystal's structure and ground state.", "The ground state's two gaps alone don't show whether spin–orbit coupling has inverted the bands.", "Without spin–orbit coupling, the gap in r²SCAN+rVV10 of a compound of Pb, Bi or Po can be far wider than the real one, as it is in PbTe and Bi₂Te₃.", "With spin–orbit coupling a gap in r²SCAN+rVV10 is usually too narrow, unless the bands are inverted, so it needn't be nearer the real one than the gap without."], "values": {"filled_shells": {"Pb 6s": {"electrons_per_atom": 1.9, "centre_eV": -7.59, "lower_mark_eV": -9.7, "upper_mark_eV": -2.0}, "Pb 6p": {"electrons_per_atom": 1.7, "centre_eV": null, "lower_mark_eV": null, "upper_mark_eV": -1.3}, "Te 5s": {"electrons_per_atom": 1.8, "centre_eV": -10.76, "lower_mark_eV": -11.6, "upper_mark_eV": -7.4}, "Te 5p": {"electrons_per_atom": 4.4, "centre_eV": -2.07, "lower_mark_eV": -5.3, "upper_mark_eV": -0.7}, "Se 4p": {"electrons_per_atom": 4.6, "centre_eV": -2.41, "lower_mark_eV": -5.3, "upper_mark_eV": -0.8}}, "shares_within_0.3_eV_of_the_valence_band_top_percent": {"Te 5p": 33, "Se 4p": 32, "Pb 6s": 23, "Pb 6p": 8, "the rest": 2}, "shares_within_0.3_eV_of_the_conduction_band_bottom_percent": {"Pb 6p": 71, "Te 5s": 10, "Te 5p": 3, "Se 4p": 2, "Pb 6s": 1, "the rest": 12}, "shares_of_the_highest_filled_state_percent": {"Se 4p": 36, "Te 5p": 35, "Pb 6s": 27, "the rest": 2}, "shares_of_the_lowest_empty_state_percent": {"Pb 6p": 75, "Te 5s": 12, "the rest": 14}}, "structure": {"cell": {"a": 4.467, "c": 21.837}, "sites": [["Pb", "6c", 0, 0, 0.2445], ["Te", "3a", 0, 0, 0], ["Se", "3b", 0, 0, 0.5]], "relaxed_in": "r²SCAN+rVV10", "starting_structure": "a calculated one from the Materials Project"}, "ground_state": {"method": "r²SCAN+rVV10", "program": "our DFT code", "energy_above_hull_meV_per_atom": 8, "magnetic_order": "none"}, "notes_on_the_results": {"notes": ["Part of Pb 6p lies far down, among the s bands, which pull its lower mark down to −11.2 eV, and can pull its centre too, which comes out at −3.59 eV, so neither is given as a value."]}, "run_times": {"this_property": ["Our DFT code, r²SCAN+rVV10 single point with density of states (4 atoms, 8×8×8 k-mesh, 15×15×15 k-mesh for the density of states): 13 s on 16 vCPUs (Intel Xeon)."]}}